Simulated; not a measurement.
{"step": "Si3H8* → SiH3SiH2* + SiH3*", "covered_by": "Me-amd*, 4 in the cell, or 2.7 a nm²", "abbreviations": {"Me-amd": "N,N'-dimethylacetamidinate, C4H9N2"}, "face": "CoSi₂(111)", "about": "Part of a network of reactions for the thermal atomic layer deposition of CoSi2 on itself. The slab was cut from the crystal at rev-vdW-DF2's lattice (a = 5.349 Å), and is 10.7 Å thick, with its lowest 50% of atoms held and Si outermost. In rev-vdW-DF2 it had the lowest surface energy of 18 endings of 9 low-index faces that aren't polar, each in its smallest cell, at chemical potentials midway between those of the film's equilibria with its two neighbouring solids. In rev-vdW-DF2's tests of this slab with Cl, CO and an adatom, a finer k-mesh than the energies' moved an energy of adsorption by up to 0.02 eV (1.6%), a wider cell (where the site was the same) by 0.01 eV (1.2%), and more held layers by 0.09 eV (7.5%), where the percentages are of those energies' mean size.", "method": "Plane-wave PAW DFT in our DFT code. rev-vdW-DF2 made the structures and vibrations, from starts that learned potentials proposed, and r²SCAN+rVV10, optB88-vdW and RPBE are single points on those structures. optB88-vdW is close kin to rev-vdW-DF2, so their agreement shows little. RPBE has no dispersion, so it binds large fragments too weakly, to the slab and to each other. A star marks what is adsorbed. Energies are electronic, with no zero-point energy unless they say so. PET-MAD ran with D3 dispersion. The slab is Co48Si96, with its lowest 72 atoms held, in a cell of 1.49 nm² by 32.5 Å, with a dipole correction. Its k-mesh is 2×2 shifted for structures and 3×3 shifted for energies, which are extrapolated from a Gaussian smearing of 0.2 eV. Each energy had a search for lower electronic states. rev-vdW-DF2's also tested for a magnet, and the other methods have spin only where it found one. In a bond or a structure the slab's atoms are marked (s) and the layer's (l), and z is from the slab's highest atom under the layer alone. Atoms count as bonded within 1.22 times the sum of their covalent radii plus 0.1 Å, and hollows of different stacking aren't told apart. Wavenumbers are with the slab held still, so by the reduced mass the stretch of a bond to one of its atoms is too low, by up to about half where that atom is much the lighter. The layer is held still too, so the stretch of a heavy atom's bond to one of its light atoms can be several times too low. The layer's copies are spectators, and whatever the equation names is added to them. Every structure has that same count, which stay whole on the slab but are arranged anew, and its energy is taken against the layer alone, as its own search arranged it, which needn't be the lowest way. What is added can squeeze the spectators into the rest of a small cell, which can cost more than on a wide face at this coverage. Only a metal atom that is added, bare or in a complex, may bond to spectators, and not if one of its ligands is their like. Any other bond to one counts as another species, and so as another step. Whether such a layer would form, or last at a process's temperature, isn't tested here. Each reactant and product is at its lowest found, in a cell of its own with the whole layer. But Si3H8* was sought by landing the free molecule, so a lower form may lie behind a barrier. A path may pass through such a form, and the values still count from the given one.", "the_layer_alone_in_rev-vdW-DF2": {"copies_by_their_bonds": {"N to 1 Co; N to 1 Si": 3, "N to 1 Co and 1 Si; N to 1 Si": 1}}, "search": "The learned potential PET-MAD began 18 scans and 40 guesses with the bonds half made, tried tops in 112 further arrangements of the spectators, and refined the lowest. DFT tried 2 of its lowest paths, and a lower one may exist. Moves between sites, of the spectators too, are taken to be faster than the step.", "known_errors": ["Against 15 barriers of small molecules on Ru, Rh, Ir and NiAl, derived from measurements (three are those of functionals that match molecular beams, one of them RPBE), the mean absolute error was 0.41 eV (46% of the mean size) in rev-vdW-DF2, 0.50 (55%) in r²SCAN+rVV10, 0.35 (39%) in optB88-vdW and 0.16 (18%) in RPBE. On average rev-vdW-DF2 put the 7 from the gas 0.56 eV (77%) too low, the 5 splittings on the surface 0.29 eV (31%) too low and the 3 recombinations 0.28 eV (22%) too high. In rev-vdW-DF2, 29 differences between them of over 0.2 eV (0.87 on average) were 58% off, and 86% had the right sign. So rev-vdW-DF2 missed our pass mark (0.2 eV and 25%, with differences under 50% off and 85% right in sign). RPBE met it. Trends between faces are barely tested. No measured case had a halogen, a precursor or a large ligand, or was on Mo or a silicide.", "That check is of clean faces. Among spectators only two values were checked, water's binding among O on Ru and CO's barrier to burning among O on Rh (with 0.44 of a layer, against the measured 0.5), and the mean absolute error was 0.18 eV (20% of the mean size) in rev-vdW-DF2, 0.33 (37%) in r²SCAN+rVV10, 0.18 (21%) in optB88-vdW and 0.27 (30%) in RPBE. These are too few for a pass.", "A lower arrangement may exist. A fragment that is no step's reactant has seldom had such a start.", "Of 161 random states and tops on covered faces, a search twice as long from another seed found one lower by over 0.1 eV for 29 (18%), by 1.12 eV at most, and only a higher one for 25. It found one for 1 of the 2 that had none.", "In 14 random cases with no spin in the narrower cells, VASP's r²SCAN+rVV10 gave the saddles' heights over their two ends within 0.008 eV of this program's on average (1.0% of their mean size), and 0.04 eV at worst."], "outcome": "The top is a saddle that was converged on DFT's forces, with a negative curvature along its mode. DFT relaxations from its two sides gave the structures before and after it. Those could stop at 0.05 eV/Å, so either may be a shelf and no true minimum.", "top_above_the_reactants_eV": {"covered": {"r²SCAN+rVV10": 1.17, "optB88-vdW": 1.26, "RPBE": 2.02}, "clean": {"rev-vdW-DF2": 0.76, "r²SCAN+rVV10": 0.73, "optB88-vdW": 0.88, "RPBE": 0.97}}, "top_above_the_free_molecule_eV": {"covered": {"r²SCAN+rVV10": 0.66, "optB88-vdW": 0.57, "RPBE": 2.5, "signs": "agree"}, "clean": {"rev-vdW-DF2": 0.24, "r²SCAN+rVV10": 0.24, "optB88-vdW": 0.26, "RPBE": 1.26}}, "top_above_the_products_eV": {"covered": {"r²SCAN+rVV10": 2.43, "optB88-vdW": 2.62, "RPBE": 2.37}, "clean": {"r²SCAN+rVV10": 3.16, "optB88-vdW": 2.3, "RPBE": 2.45}}, "reaction_energy_eV": {"covered": {"rev-vdW-DF2": -1.35, "r²SCAN+rVV10": -1.26, "optB88-vdW": -1.36, "RPBE": -0.35, "range": "1.01 eV, 94% of their mean size (0.10 eV without RPBE)", "signs": "agree"}, "clean": {"rev-vdW-DF2": -1.83, "r²SCAN+rVV10": -2.43, "optB88-vdW": -1.42, "RPBE": -1.48}}, "rise_of_the_top_from_the_clean_face_eV": {"r²SCAN+rVV10": 0.42, "optB88-vdW": 0.31, "signs": "agree"}, "rates": {"about": "By transition-state theory, at kT/h over the highest in free energy of the top and the two sides, with no tunnelling, diffusion or count of equivalent paths. Where two fragments meet, a constant is per site, and is to be multiplied by both coverages. The adsorbate's atoms vibrate harmonically on a rigid slab, with imaginary modes and those under 50 cm⁻¹ raised to that, which understates the entropy of what is loosely bound. They leave out the layer's own vibrations and the entropy of its arrangements.", "°C": [200, 300, 400], "forward": {"rev-vdW-DF2_zero_point_change_to_the_top_eV": -0.06, "rev-vdW-DF2_prefactor_over_the_top_at_300_°C_per_s": "4.9e+11", "log10_rate_constant_per_s": {"rev-vdW-DF2": [-0.8, 1.3, 2.9], "r²SCAN+rVV10": [-0.1, 1.9, 3.4], "optB88-vdW": [-1.0, 1.2, 2.8], "RPBE": [-9.2, -5.5, -3.0], "range": [9.1, 7.4, 6.4], "range_without_RPBE": [0.9, 0.7, 0.6]}}, "backward": {"rev-vdW-DF2_zero_point_change_to_the_top_eV": -0.06, "rev-vdW-DF2_prefactor_over_the_top_at_300_°C_per_s": "4.7e+13", "log10_rate_constant_per_s": {"rev-vdW-DF2": [-13.3, -8.6, -5.2], "r²SCAN+rVV10": [-11.6, -7.1, -4.0], "optB88-vdW": [-13.6, -8.8, -5.4], "RPBE": [-11.0, -6.6, -3.5], "range": [2.6, 2.2, 1.9], "range_without_RPBE": [2.0, 1.7, 1.4]}}, "from_the_gas": {"about": "Of an ideal gas that is trapped at every collision, and then either leaves or takes this step, on 15 sites a nm². It assumes a free way to where the path begins, which may be a ready hole in the layer, so the real chance may be orders of magnitude lower.", "collisions_per_site_and_s_at_10_Pa": [8400.0, 7600.0, 7000.0], "log10_chance_per_collision_if_the_way_in_is_free": {"rev-vdW-DF2": [-12.8, -11.4, -10.3], "r²SCAN+rVV10": [-12.0, -10.7, -9.7], "optB88-vdW": [-11.1, -9.9, -9.1], "RPBE": [-31.6, -26.8, -23.5], "range": [20.5, 16.9, 14.4], "range_without_RPBE": [1.7, 1.5, 1.2]}}}, "in_rev-vdW-DF2": {"apart": {"Si3H8*": "it lies clear of the slab", "SiH3SiH2*": "Si to 1 Co and 1 Si", "SiH3*": "Si to 1 Co and 2 Si"}, "along_the_path": {"before": {"eV_against_the_top_on_the_structures_mesh": -0.73, "parting_Si5–Si8_Å": 2.34, "bonded": "it lies clear of the slab"}, "top": {"eV_against_the_top_on_the_structures_mesh": 0.0, "parting_Si5–Si8_Å": 2.64, "bonded": "Si to 1 Si"}, "after": {"eV_against_the_top_on_the_structures_mesh": -1.1, "parting_Si5–Si8_Å": 3.71, "bonded": "Si to 1 Si (×2)"}}, "at_the_top": {"bonds_to_the_slab_Å": {"Si8–Si(s)": [2.47]}, "own_bonds_Å": {"Si1–H2": 1.5, "Si1–H3": 1.5, "Si1–H4": 1.51, "Si1–Si5": 2.36, "Si5–H6": 1.52, "Si5–H7": 1.51, "Si5–Si8": 2.64, "Si8–H9": 1.53, "Si8–H10": 1.51, "Si8–H11": 1.53}, "bader_charge_e": -0.5, "bader_charges_e": {"Si1": 1.72, "Si5": 1.23, "Si8": 1.85}, "work_function_eV": {"the_layer_alone": 2.35, "with_it": 3.27}, "wavenumbers_cm-1": "94i 56 63 81 85 120 129 156 232 316 363 382 398 429 487 578 626 646 786 846 896 916 921 926 989 1913 1957 1974 2027 2043 2071 2097 2118", "to_the_nearest_spectators_Å": ["H7–H(l) 2.28", "Si1–H(l) 2.98", "Si8–H(l) 3.12"]}}, "notes": ["Some of the clean face's values are from a cell of another width.", "In RPBE the reactant lies above the free molecule at this structure, so barriers and rates from that state mean little there."], "notes_on_the_results": {"doubts": ["SiH3SiH2* on the clean face is 0.34 eV higher in rev-vdW-DF2 in the lowest pose found with no bond past the usual limit."]}, "run_times": ["a search for a fragment's layers with the learned potential PET-MAD (249 atoms): 7,604 s on 16 vCPUs (AMD EPYC).", "anneals by molecular dynamics, and relaxations with a learned potential, and not DFT (204 atoms): 134 s on one shared H100.", "relaxations with a learned potential, and not DFT (204 atoms): 2 s on one shared H100.", "rev-vdW-DF2 relaxation of a slab in our DFT code, 5 runs (204 atoms): 276 to 1,570 s each on 16 vCPUs (AMD EPYC, Intel Xeon).", "rev-vdW-DF2 single point on a slab in our DFT code, with a search for lower electronic states, 3 runs (204 to 215 atoms): 366 to 492 s each on 32 vCPUs (AMD EPYC, Intel Xeon).", "a search for a fragment's poses with the learned potential PET-MAD (155 atoms): 873 s on 16 vCPUs (AMD EPYC).", "a search for a step's saddles with the learned potential PET-MAD, 2 runs (155 to 215 atoms): 4,178 to 8,949 s each on 16 vCPUs (AMD EPYC).", "a search for a fragment's poses among spectators with the learned potential PET-MAD (215 atoms): 1,480 s on 16 vCPUs (AMD EPYC).", "rev-vdW-DF2 search for a saddle and its ends in our DFT code, with the learned potential PET-MAD choosing the steps (215 atoms): 1,488 s on 16 vCPUs (AMD EPYC).", "r²SCAN+rVV10 single point on a slab in our DFT code, with a search for lower electronic states, 2 runs (204 to 215 atoms): 263 to 314 s each on 32 vCPUs (AMD EPYC, Intel Xeon).", "optB88-vdW single point on a slab in our DFT code, with a search for lower electronic states, 2 runs (204 to 215 atoms): 122 to 161 s each on 32 vCPUs (Intel Xeon).", "RPBE single point on a slab in our DFT code, with a search for lower electronic states, 2 runs (204 to 215 atoms): 44 to 120 s each on 32 vCPUs (AMD EPYC, Intel Xeon).", "rev-vdW-DF2 single point on a slab in our DFT code, with a search for lower electronic states (204 atoms): 53 s on 16 vCPUs (AMD EPYC).", "rev-vdW-DF2 force constants of an adsorbate by finite differences in our DFT code, 2 runs (215 atoms): 836 to 1,060 s each on 16 vCPUs (AMD EPYC)."]}